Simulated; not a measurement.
{"formula": "Ba2YAlS5", "space_group": "Cmc2_1", "property": "spontaneous polarisation and its reversal", "method": {"name": "r²SCAN+rVV10, by the Berry phase along a path from a relaxed non-polar structure, at 0 K", "program": "The DFT code, with our own scripts for that structure, the path, the branch and the barrier", "known_error": "In our tests on 22 ferroelectric phases, the polarisation at 0 K was typically 28% from the one measured at finite temperature and usually too high, by half or more in all five with barriers under 5 meV per atom. At worst it was 6.6 times the measured one in SrBi₂Ta₂O₉ and 3.5 times in Sn₂P₂S₆, or 1.9 and 2.3 times other published values, which we took up only after seeing those misses. No measurement tests the barrier or the field."}, "notes": ["The polarisation is the change from the reference, a non-polar structure halfway to the reversed crystal, on the one branch that the Berry phase follows over 6 points of a path from there to the crystal, which are interpolated and not relaxed. It is the charge that this route carries, and one that moves other atoms, or turns whole molecules, can give another size or the opposite sign.", "The reference was relaxed with its symmetry held, and is given with its own axes, origin and order of sites.", "The ideal field comes from the path's steepest slope of the energy against the polarisation, with the whole crystal turning over at once. Real crystals switch at far lower fields, by moving the walls between domains, if they don't break down first.", "Of two far references that were found, DFT was given only the one that a learned potential, PET-OMat, chose after relaxing each itself. No value here is the potential's.", "References were sought only in the crystal's primitive cell. An antipolar order that needs a larger cell wasn't tried, and could lie far lower, even below the crystal.", "The remaining notes are on the crystal's structure and ground state.", "The gap in r²SCAN+rVV10 is typically 20 to 30% too narrow, by our tests."], "caution": "Some of these results are doubtful; see the notes after them.", "values": {"spontaneous_polarisation_μC_per_cm2": 29.7, "switching_barrier_upper_bound_meV_per_atom": 195, "polar_well_depth_upper_bound_meV_per_atom": 181, "ideal_switching_field_upper_bound_MV_per_cm": 104, "its_components_along_the_axes_μC_per_cm2": {"c": 29.7}, "quanta_between_branches_μC_per_cm2": {"c": 44.3}, "shifts_along_the_polarisation_Å": {"Ba1": 0.36, "Ba2": 0.01, "Y": -0.1, "Al": 1.22, "S1": 0.02, "S2": -0.06, "S3": -0.01, "S4": 0.15, "S5": -0.09}, "reference_band_gap_eV": 1.4, "reference_energy_above_the_crystal_meV_per_atom": 181, "reference_structure": {"space_group": "Cmcm", "cell": {"a": 4.173, "b": 19.346, "c": 11.818}, "sites": [["Ba", "8f", 0, 0.3963, 0.0581], ["Y", "4c", 0, 0.7256, 0.25], ["Al", "4c", 0, 0.1003, 0.25], ["S", "4a", 0, 0, 0], ["S", "4c", 0, 0.5535, 0.25], ["S", "4c", 0, 0.8551, 0.25], ["S", "8f", 0, 0.1874, 0.1089]]}}, "structure": {"cell": {"a": 4.031, "b": 17.928, "c": 12.94}, "sites": [["Ba", "4a", 0, 0.1174, 0], ["Ba", "4a", 0, 0.1299, 0.3568], ["Y", "4a", 0, 0.2037, 0.6562], ["Al", "4a", 0, 0.4431, 0.258], ["S", "4a", 0, 0.042, 0.6654], ["S", "4a", 0, 0.2963, 0.0182], ["S", "4a", 0, 0.3196, 0.3042], ["S", "4a", 0, 0.349, 0.6761], ["S", "4a", 0, 0.498, 0.9069]], "relaxed_in": "r²SCAN+rVV10", "starting_structure": "a calculated one from the Alexandria database"}, "ground_state": {"method": "r²SCAN+rVV10", "program": "dft", "energy_above_hull_meV_per_atom": 24, "magnetic_order": "none"}, "notes_on_the_results": {"notes": ["The shifts of the crystal's sites run from the reference to the crystal, and are measured from the mean of the S atoms. The largest shift in any direction is 1.44 Å, of Al.", "The path has a hump, 66% of the way from the crystal to the reference. It may be far smaller or absent on a better path, and another route could be easier. Without the hump, the barrier would be the reference's own height.", "The path has a gap at every point that was calculated.", "The search went on to far references, which take a large shear, or a shift of over 1.2 Å for some atom or 0.56 Å as a root mean square. Their paths' values are printed only for comparison, since a real crystal may well not switch by so long a route.", "A far one, in space group C2/c, lies 317 meV per atom above the crystal. Its unrelaxed path's barrier is 563 meV per atom, and it carries 59.0 μC/cm²."]}, "run_times": {"this_property": ["r²SCAN+rVV10 relaxation, 4 runs (18 atoms): from 7 s (20 k-points, 2 steps) to 15 s (20 k-points, 11 steps) on 16 vCPUs (AMD EPYC), summing to 41 s.", "r²SCAN+rVV10 single point, 2 runs (18 atoms, 80 k-points): 9 s each on 16 vCPUs (AMD EPYC).", "r²SCAN+rVV10 single point with band energies, 3 runs (18 atoms): from 7 s (24 k-points, bands at 31 k-points) to 12 s (24 k-points, bands at 67 k-points) on 16 vCPUs (AMD EPYC), summing to 28 s.", "r²SCAN+rVV10 single point with band energies (18 atoms, 20 k-points, bands at 5 k-points): 15 s on 4 vCPUs (AMD EPYC).", "r²SCAN+rVV10 single point with Berry-phase polarisation, 17 runs (18 atoms): from 9 s to 16 s (both of those: 98 k-points) on 16 vCPUs (AMD EPYC), summing to 3.6 min.", "The learned potential PET-OMat, screening of polarisation-switching paths (18 atoms, 2 paths): 21 s on 4 vCPUs (AMD EPYC).", "Together these used 84 vCPU-minutes."]}}